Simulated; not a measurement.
{"formula": "HoCd2", "space_group": "P6/mmm", "property": "surface energy and work function", "of": {"face": "(1 0 -1 1)", "termination": "Cd, with Ho at 0.45 Å beneath it as cut"}, "method": {"name": "r²SCAN on a slab", "program": "our DFT code", "known_error": "In our r²SCAN tests, work functions were 0.2 eV too low on average and up to 0.7 (37 faces of 16 crystals), and five elements' mean surface energies within 21% of measurement; compounds' are untested."}, "notes": ["The surface stress is rough: in our test on one face of a metal, it went from 0.8 to 1.9 N/m with the mesh and the thickness.", "The slab is bare and stoichiometric. A learned potential (PET-OMat) chose its cut and starting positions, from which r²SCAN relaxed it. A reconstruction may have been missed, and no other thickness was tried.", "The remaining notes are on the crystal's structure and ground state.", "Ho is calculated as trivalent, with its 4f electrons held in the core, so their moment and levels are left out. Its PAW file is pslibrary's, regenerated with an added f projector that was set by agreement with VASP."], "caution": "The crystal's structure or ground state is in some doubt; see the notes after the results.", "structure": {"cell": {"a": 4.887, "c": 3.447}, "sites": [["Ho", "1a", 0, 0, 0], ["Cd", "2d", "1/3", "2/3", 0.5]], "relaxed_in": "r²SCAN", "starting_structure": "a calculated one from the Materials Project", "slab": {"atoms": 18, "thickness_A": 16.0, "surface_cell": {"a": 4.89, "b": 5.98, "gamma": 65.9}}}, "values": {"surface_energy_J_per_m2": 0.97, "work_function_eV": 3.7, "tensile_surface_stress_averaged_over_directions_N_per_m": 0.6, "outer_atoms_move_out_from_slab_middle_A": {"Cd": -0.18}}, "ground_state": {"method": "r²SCAN", "program": "our DFT code", "energy_above_hull_meV_per_atom": 0, "magnetic_order_without_4f_moments": "none"}, "notes_on_the_results": {"notes": ["The cut breaks 22.5 Ho–Cd (3.31 Å), 11.2 Cd–Cd (2.82 to 3.45 Å) and 3.7 Ho–Ho (3.45 Å) bonds per nm², for the two new faces together.", "The remaining notes are on the crystal's structure and ground state.", "Learned potentials relaxed some other structures of this formula and put them higher, and DFT didn't calculate them, so one may still be lower."]}, "run_times": {"this_property": ["The learned potential PET-OMat, first guess at the structure, which DFT may not use (3 atoms): 8 s on 4 vCPUs (Intel Xeon).", "The learned potential PET-OMat, screening and relaxations of candidate slabs, 3 runs (at most 112 atoms): from 20 s (1 face) to 95 s (11 faces) on 16 vCPUs (AMD EPYC), summing to 2.3 min.", "Our DFT code, r²SCAN relaxation in a fixed cell, 4 runs (cell with vacuum): from 15 s (12 atoms, 88 k-points, 4 steps) to 49 s (30 atoms, 40 k-points, 5 steps) on 16 vCPUs (AMD EPYC), summing to 1.8 min.", "Our DFT code, r²SCAN single point, 4 runs: from 13 s (6 atoms, 1,596 k-points) to 46 s (30 atoms, 84 k-points, cell with vacuum) on 16 vCPUs (AMD EPYC), summing to 1.9 min.", "Our DFT code, r²SCAN single point, 4 runs: from 9 s (3 atoms, 2,736 k-points) to 40 s (15 atoms, 144 k-points, cell with vacuum) on 4 vCPUs (AMD EPYC), summing to 1.7 min.", "Together these used 1.7 vCPU-hours.", "These runs were for 4 cuts of its faces together."]}}